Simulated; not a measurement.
{"formula": "RbCoF3", "space_group": "Pm-3m", "property": "relaxed structure and ground state", "method": {"name": "HSEsol", "program": "dft", "in_general": "The crystal is relaxed with density functional theory in a plane-wave PAW code, using HSEsol, a hybrid of PBEsol with a quarter of exact exchange at short range, with spin. DFT starts from a learned potential's guess (PET-MAD or PET-OMat) where that lies near the starting structure, and from the starting structure too where the guess goes far. A few collinear magnetic orders are tried wherever a moment survives, and the relaxation keeps the starting symmetry unless such an order lowers it. All this is at 0 K, for perfectly ordered crystals, without zero-point energy, spin–orbit coupling, a Hubbard U or long-range dispersion forces. Here r²SCAN relaxes each crystal first and searches its magnetic orders. HSEsol then relaxes it again on a coarser k-mesh, and its energy is corrected to the usual mesh by the change that r²SCAN shows between the two. In HSE06, where we tested it, that leaves an error of about 2 meV per atom in an insulator, and up to 20 in a metal. Where both functionals give a crystal no moments and a gap of over 0.15 eV, and r²SCAN shows that the coarser mesh displaces its structure, that is corrected in the same way.", "caveats": ["The hcp Co that was compared keeps the crystal's symmetry. In our tests in HSE06, a state of its d orbitals with lower symmetry lay up to 0.11 eV per atom below that, though still above fcc Co.", "HSEsol keeps HSE06's screening length, which HSE06's authors chose partly by its agreement with 13 solids' measured band gaps, and this crystal may have been among them."]}, "notes": ["The hcp Co that was compared keeps the crystal's symmetry. In our tests in HSE06, a state of its d orbitals with lower symmetry lay up to 0.11 eV per atom below that, though still above fcc Co."], "caution": "Some of these results are doubtful; see the notes after them.", "structure": {"cell": {"a": 4.08}, "sites": [["Rb", "1a", 0, 0, 0], ["Co", "1b", 0.5, 0.5, 0.5], ["F", "3c", 0, 0.5, 0.5]], "relaxed_in": "HSEsol", "starting_structure": "a calculated one from the Materials Cloud three-dimensional crystals database, as copied in the data set Massive Atomic Diversity", "before_relaxation": {"space_group": "Pm-3m", "cell": {"a": 4.081}, "sites": [["Rb", "1a", 0, 0, 0], ["Co", "1b", 0.5, 0.5, 0.5], ["F", "3c", 0, 0.5, 0.5]]}}, "values": {"volume_Å3_per_atom": 13.59, "density_g_per_cm3": 4.92, "formation_energy_eV_per_atom": -2.679, "band_gap_eV": 4.83, "least_direct_gap_eV": 4.85, "magnetic_order": "antiferromagnetic", "net_spin_moment_μB_per_formula_unit": 0.0, "largest_atomic_spin_moment_μB": 2.64}, "notes_on_the_results": {"notes": ["Relaxed RbCoF₃: space group Pm-3m, 5 atoms in the primitive cell, 13.59 Å³ per atom, 4.92 g/cm³", "Neighbours: Rb has 12 F at 2.89 Å [RbF₁₂ cuboctahedron]. Co has 6 F at 2.04 Å [CoF₆ octahedron]. F has 2 Co at 2.04 Å (180° apart) and 4 Rb at 2.89 Å. The shortest Rb–Co distance is 3.53 Å.", "Formation energy: −2.679 eV per atom, from bcc Rb (space group Im-3m), ferromagnetic fcc Co (space group Fm-3m; HSEsol puts this form 172 meV per atom lower than hcp Co) and F₂ molecules.", "Magnetism: undecided, since a lower state was reached whose orders weren't searched. The results here are for the lowest of those that were, which is antiferromagnetic, with no net moment. That doubt is from r²SCAN's search. Spins are opposed in all of the Co–Co pairs at 4.08 Å and in none at 5.77 Å. The spins form alternating (111) layers, 2.4 Å apart. The pairs that F bridges at over 140° are Co–F–Co at 4.08 Å (180°), all opposed. The moments within atomic spheres, whose radii are about 0.4 of each atom's shortest bond and so grow with it, are Co ±2.64 μB. This order is the lowest that a search in r²SCAN found from 18 collinear starts. When r²SCAN's parallel spins are started again from other bonds or larger moments, they lead to a lower state than before, on which HSEsol wasn't run. So a lower state may have been missed, and no energy between orders is given.", "r²SCAN had relaxed the crystal to 13.89 Å³ per atom.", "Band gap (HSEsol): 4.83 eV, indirect. The least direct gap is 4.85 eV. That is in the zone of the magnetic cell, which is twice as large as the crystal's primitive cell and folds its bands. That is from a start with the d or f orbitals filled another way, which ends 245 meV per atom below the usual start, with no atom moved. On this structure r²SCAN's gap is 1.85 eV, and direct."], "on_the_method": {"caveats": ["This order is the lowest that a search in r²SCAN found from 18 collinear starts. When r²SCAN's parallel spins are started again from other bonds or larger moments, they lead to a lower state than before, on which HSEsol wasn't run. So a lower state may have been missed, and no energy between orders is given."]}}, "run_times": {"this_calculation": ["r²SCAN single point, 17 runs (spin-polarised): from 7 s (5 atoms, 128 k-points) to 45 s (20 atoms, 64 k-points, light settings) on 4 vCPUs, summing to 4.9 min.", "r²SCAN relaxation (5 atoms, 9×9×9 k-mesh, spin-polarised, 5 steps): 33 s on 4 vCPUs (Intel Xeon).", "r²SCAN relaxation (10 atoms, 300 k-points, spin-polarised, 7 steps): 31 s on 16 vCPUs (AMD EPYC).", "r²SCAN single point, 17 runs: from 4 s (10 atoms, 98 k-points, spin-polarised, light settings) to 36 s (10 atoms, 4×4×4 k-mesh, spin-polarised) on 4 vCPUs, summing to 3.8 min.", "r²SCAN relaxation, 3 runs (spin-polarised): from 7 s to 14 s (both of those: 5 atoms, 128 k-points, 5 steps) on 4 vCPUs, summing to 30 s.", "r²SCAN relaxation, 4 runs (10 atoms, spin-polarised): from 7 s (4×4×4 k-mesh, 5 steps) to 32 s (300 k-points, 2 steps) on 16 vCPUs, summing to 90 s.", "HSEsol single point, 6 runs (spin-polarised): from 27 s to 5.9 min (both of those: 10 atoms, 4×4×4 k-mesh) on 16 vCPUs, summing to 8.9 min.", "PBEsol+U single point, 5 runs (spin-polarised): from 2 s (5 atoms, 32 k-points) to 10 s (10 atoms, 16 k-points) on 4 vCPUs, summing to 36 s.", "PBEsol+U search for the lowest filling of the orbitals, 3 runs (spin-polarised, light settings): from 3 s (5 atoms, 32 k-points) to 12 s (10 atoms, 16 k-points) on 4 vCPUs, summing to 20 s.", "HSEsol relaxation, 2 runs (spin-polarised, 4 steps): 65 s (5 atoms, 128 k-points) and 7.0 min (10 atoms, 4×4×4 k-mesh) on 16 vCPUs (AMD EPYC).", "r²SCAN single point with band energies (10 atoms, 7×7×7 k-mesh, bands at 60 k-points, spin-polarised): 5 s on 16 vCPUs (AMD EPYC).", "r²SCAN single point with band energies (10 atoms, 7×7×7 k-mesh, bands at 19 k-points, spin-polarised): 33 s on 4 vCPUs (Intel Xeon).", "PBEsol+U single point (10 atoms, 16 k-points, spin-polarised): 6 s on 4 vCPUs (Intel Xeon).", "Together these used 5.8 vCPU-hours."]}}